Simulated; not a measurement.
{"formula": "Sc4AlC2Sb", "space_group": "P-6m2", "property": "orbital make-up of the electronic states", "method": {"name": "r²SCAN, with Löwdin's projections of the states", "program": "our DFT code", "known_error": "In our tests on 61 crystals, our DFT code and VASP agreed within 0.05 eV on a centre and 1 point on a share nine times in ten, but another choice of orbitals often changes a share by 10 to 60% of itself, and typically moves a centre by 0.1 eV, or by 0.3 for an early metal's d and 0.7 for a metal's p."}, "notes": ["Our DFT code projects the states on free atoms' orbitals, made orthogonal by Löwdin's method, and our own script averages over energy, so counts and shares are approximate.", "A shell's centre is the mean energy of the middle 80% of its filled states, over all its element's atoms, and its marks are the means around their 10% and 90% points. Its count includes its share of the bonds, so a formally empty shell has one too.", "Energies are from the Fermi level, and states are counted down to −17 eV. A shell may have gaps between its marks, so its centre is a mean and needn't be a level. Weight in a distant band can pull a mark far out, and the centre too.", "Densities of states are of both spins, and are converged to about 5%, except beside narrow peaks and in dips. Those at the Fermi level are averaged over about 0.1 eV, so beside a steep edge they take in its tail.", "The rest of the states lies in shells that aren't named, such as most elements' outer s, or in no orbital, as between the atoms. Most metals' empty p shells aren't projected on, so their neighbours' counts and shares take in part of that weight.", "The d shell of Sc is wide enough to take in part of the neighbours' states, so its weight in the filled states and at the Fermi level can be too high.", "These states are calculated without spin–orbit coupling, which would split Sb 5p."], "structure": {"cell": {"a": 3.358, "c": 14.606}, "sites": [["Sc", "2g", 0, 0, 0.3339], ["Sc", "2h", "1/3", "2/3", 0.167], ["Al", "1a", 0, 0, 0], ["C", "2i", "2/3", "1/3", 0.2544], ["Sb", "1d", "1/3", "2/3", 0.5]], "relaxed_in": "r²SCAN", "starting_structure": "a calculated one from the Open Quantum Materials Database"}, "values": {"filled_shells": {"Sc 3d": {"electrons_per_atom": 1.7, "centre_eV": null, "lower_mark_eV": null, "upper_mark_eV": -0.5}, "Al 3p": {"electrons_per_atom": 2.3, "centre_eV": -1.66, "lower_mark_eV": null, "upper_mark_eV": -0.3}, "C 2p": {"electrons_per_atom": 3.5, "centre_eV": -2.14, "lower_mark_eV": -3.4, "upper_mark_eV": -1.4}, "Sb 5s": {"electrons_per_atom": 1.7, "centre_eV": -9.69, "lower_mark_eV": -11.7, "upper_mark_eV": -5.5}, "Sb 5p": {"electrons_per_atom": 3.6, "centre_eV": -3.24, "lower_mark_eV": null, "upper_mark_eV": -1.1}}, "states_at_the_fermi_level_per_eV_per_atom": 0.27, "mean_states_per_eV_per_atom_in_ranges_from_the_fermi_level": {"−1.5 to 0 eV": 0.48, "−0.3 to 0 eV": 0.29, "0 to 0.3 eV": 0.39, "0 to 1.5 eV": 0.43}, "shares_at_the_fermi_level_percent": {"Sc 3d": 62, "Al 3p": 15, "Sb 5p": 14, "C 2p": 1, "Sb 5s": 1, "the rest": 8}, "states_at_the_fermi_level_per_eV_per_atom_of_its_element": {"Sc 3d": 0.33, "Al 3p": 0.32, "C 2p": 0.016, "Sb 5s": 0.014, "Sb 5p": 0.29}}, "ground_state": {"method": "r²SCAN", "program": "our DFT code", "energy_above_hull_meV_per_atom": 104, "magnetic_order": "none"}, "notes_on_the_results": {"notes": ["Part of Sc 3d lies far down, among the s bands, which pull its lower mark down to −7.3 eV, and can pull its centre too, which comes out at −2.26 eV, so neither is given as a value.", "Part of Al 3p lies far down, among the s bands, which pull its lower mark down to −5.1 eV, so that isn't given as a value.", "Part of Sb 5p lies far down, among the s bands, which pull its lower mark down to −6.2 eV, so that isn't given as a value.", "Within 1.5 eV of the Fermi level the density of states, per eV and atom and averaged over about 0.1 eV, is highest (1.50) at −1.45 eV. It stays above half of that from −2.12 to −1.38 eV, which reaches beyond those 1.5 eV. Within 1.5 eV of the Fermi level it is lowest (0.23) at −1.20 eV."]}, "run_times": {"this_property": ["Our DFT code, r²SCAN single point with density of states (8 atoms, 432 k-points, 2,645-point k-mesh for the density of states): 45 s on 4 vCPUs (AMD EPYC)."]}}